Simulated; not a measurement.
{"formula": "Sr2Pd2In", "space_group": "Immm", "property": "plasma frequency and Fermi velocity", "method": {"name": "r²SCAN", "program": "The DFT code and BoltzTraP2 26.3.1", "known_error": "In our tests on 28 metals, its plasma frequencies missed the measured ones by 13% in the median and were mostly too high, most of all in the magnets Fe and FeSn, at 1.7 and 2.6 times the measured."}, "notes": ["BoltzTraP2 interpolated the bands from 2158 irreducible k-points. The sums over the Fermi surface are at 300 K, without spin–orbit coupling. The plasma frequency is Drude's, unscreened. All electrons are taken to have one mean free path λ, which isn't calculated. Correlations that make electrons heavier are left out.", "These are the figures of the magnetic order that is given, and can change much with that order."], "caution": "The crystal's structure or ground state is in some doubt; see the notes after the results.", "structure": {"cell": {"a": 4.541, "b": 5.983, "c": 9.499}, "sites": [["Sr", "4i", 0, 0, 0.3012], ["Pd", "4g", 0, 0.2605, 0], ["In", "2b", 0, 0.5, 0.5]], "relaxed_in": "r²SCAN", "starting_structure": "a guess, made by putting other elements into a known structure and scaling its cell"}, "values": {"plasma_frequency_eV": 4.05, "rms_fermi_velocity_1e5_m_per_s": 6.07, "resistivity_times_mean_free_path_1e-16_ohm_m2": 19.9, "lowest_plasma_frequency_eV": 2.63, "highest_plasma_frequency_eV": 5.39, "resistivity_times_mean_free_path_along_best_axis_1e-16_ohm_m2": 12.7, "resistivity_times_mean_free_path_along_worst_axis_1e-16_ohm_m2": 37.7, "spin_polarisation_of_current_percent": -15}, "ground_state": {"method": "r²SCAN", "program": "dft", "energy_above_hull_meV_per_atom": 26, "magnetic_order": "ferromagnetic", "kind_of_order_is_decided_in_this_method": false}, "notes_on_the_results": {"notes": ["The plasma frequency is 5.39 eV along a, 3.65 along b and 2.63 along c, with a root mean square of 4.05.", "The resistivity times λ is 12.7 × 10⁻¹⁶ Ω m² along a, 22.1 along b and 37.7 along c, with a harmonic mean of 19.9.", "The mean plasma frequency is 2.64 eV for the majority spin and 3.08 eV for the minority spin, which add in squares. In these sums the two spins have 0.22 and 0.22 states per eV and atom, with root-mean-square velocities of 5.56 and 6.55 × 10⁵ m/s. With one relaxation time, the current's spin polarisation is 15%, in favour of the minority spin.", "The remaining notes are on the crystal's structure and ground state.", "The crystal lies 26 meV per atom above another structure of this formula, a measured one (COD 7222639) in space group C2/c.", "DFT often gives a metal weak moments that the real one lacks, so this one's may not be real."]}, "run_times": {"this_property": ["r²SCAN single point with band energies, 8 runs (5 atoms, 784 k-points, spin-polarised): from 14 s (bands at 102 k-points) to 63 s (bands at 1,079 k-points) on 16 vCPUs (Intel Xeon), summing to 4.1 min.", "BoltzTraP2, band interpolation and Boltzmann transport, 4 runs (5 atoms, 8 bands): from 8 s (298 irreducible k-points) to 32 s (2,158 irreducible k-points) on 4 vCPUs (AMD EPYC), summing to 62 s.", "Together these used 70 vCPU-minutes."]}}